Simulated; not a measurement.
{"formula": "LaNiGeSi2", "space_group": "I4mm", "property": "optical response and colour of a metal", "method": {"name": "r²SCAN", "program": "dft", "known_error": "In our tests on 21 metals, its reflectance near 633 nm missed the measured one by 4 percentage points in the median, but by 19 to 28 in copper, TiN and AuAl₂, and in an earlier test by 38 in VN."}, "notes": ["The spectrum is that of independent particles, without local fields or spin–orbit coupling. The free electrons' damping isn't calculated, but taken as 0.1 eV. The transitions between bands are smeared by 0.1 eV, and their lifetimes, which would smooth peaks and dips, are left out.", "A reflectance is a flat surface's at normal incidence, and the colour is that of its mirror reflection in daylight. They and ε are means over polarisations. The film is free-standing and has that mean ε, and the sunlight is AM1.5G. The sphere is far smaller than the wavelength, and a value for a range is a mean over photon energy.", "r²SCAN misplaces the f levels of La, so the transitions from or to them are unreliable.", "The lowest plasmon is taken as the first energy at which ε₁ rises through zero with an ε₂ under 2, or under 5 if that zero is sharp. The strongest peak of energy loss can lie far higher. Over 8 eV ε₁ often grazes zero, so the plasmon can be many eV wide, and another zero could have counted. Its energy hasn't been tested against measurement."], "structure": {"cell": {"a": 4.274, "c": 9.624}, "sites": [["La", "2a", 0, 0, 0], ["Ni", "2a", 0, 0, 0.3371], ["Ge", "2a", 0, 0, 0.5878], ["Si", "4b", 0, 0.5, 0.244]], "relaxed_in": "r²SCAN", "starting_structure": "a calculated one from the Open Quantum Materials Database"}, "values": {"unscreened_plasma_energy_of_free_electrons_eV": 4.4, "least_unscreened_plasma_energy_over_polarisations_eV": 2.34, "polarisation_of_plasmon_and_onset": "across c", "lowest_plasmon_eV": 15.8, "interband_onset_eV": null, "reflectance_percent": {"450 nm": 55, "550 nm": 57, "633 nm": 57, "650 nm": 57}, "permittivity_at_633_nm": {"ε1": 2.2, "ε2": 26}, "interband_ε2": {"0.5 eV": 49, "0.75 eV": 42, "1 eV": 35, "1.25 eV": 28, "1.5 eV": 29, "2 eV": 25, "3 eV": 19, "5 eV": 9.9}, "colour_CIELAB": {"L*": 80, "a*": 0, "b*": 2, "C*": 2}, "sunlight_absorbed_by_an_opaque_piece_percent": 41, "daylight_through_a_10_nm_film_percent": 18, "width_of_hyperbolic_range_eV": 0.0, "absorption_of_a_small_sphere_in_water_um2_per_um3": {"400 to 700 nm": 12, "700 to 1350 nm": 4.2}, "mean_interband_ε2_from_800_to_2500_nm": 36}, "ground_state": {"method": "r²SCAN", "program": "dft", "energy_above_hull_meV_per_atom": 41, "magnetic_order": "none"}, "notes_on_the_results": {"notes": ["The free electrons' plasma energy is 4.40 eV (5.1 across c and 2.3 along c). The plasmon is given for light polarised across c, where the crystal conducts best. That polarisation's ε₁ first rises through zero at 1.27 eV, but with an ε₂ of 31 that is too damped to count as a plasmon. The lowest zero that is sharp, or has little loss, is the plasmon at 15.80 eV.", "Up to 8 eV, the mean ε₂ of the transitions between bands has a local peak of 51 at 0.6 eV. For light polarised across c, the ε₂ of the transitions between bands is already over 1 at 0.3 eV, the lowest energy that is looked at, so no onset is given. A clear window, in which it stays under 1 just above the plasmon, is looked for only where the plasmon lies under 5 eV.", "At 633 nm, by axis, ε is −0.22 + 25i across c and 6.9 + 28i along c.", "The absorption of a small sphere of it in water has no strong, clear peak between 0.5 and 5 eV, but rises to 54 μm² per μm³ by 5 eV. The sphere's plasmon needs ε₁ near −3.5 and a small ε₂.", "From 2.10 eV to 3.07 eV, ε₁ is negative for one polarisation and positive for another, and that is the widest of several such stretches. But to count as hyperbolic it has to be larger in size than ε₂ in both, and no such range is 0.05 eV wide. Within that stretch it comes nearest at 2.59 eV, where ε is −2.0 + 21i across c and 2.0 + 21i along c."]}, "run_times": {"this_property": ["r²SCAN single point with independent-particle optics (5 atoms, 800 k-points, 400-point k-mesh for the optics, 71 bands, k·p interpolation between the k-points): 49 s on 4 vCPUs (AMD EPYC)."]}}